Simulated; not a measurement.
{"formula": "SiC", "space_group": "P6_3mc", "property": "second-order optical susceptibility", "method": {"name": "r²SCAN perturbation theory to third order, for the electrons at low frequency with the ions held", "program": "The DFT code, with our own scripts for the figures over directions", "known_error": "In our tests on 17 crystals with gaps over 1.5 eV in r²SCAN, a main entry was typically 15% from the one measured with infrared light and at worst 3 times it, in NaNO₂, and small entries were far rougher."}, "notes": ["The response has local fields but no excitons, and keeps r²SCAN's own gap, which is about 2.7 eV on its k-mesh, though a mesh can miss the band edges.", "d is half of χ⁽²⁾, in Voigt's notation with x along a and z along c. Symmetry, and Kleinman's at low frequency, gives the entries that aren't listed, and all change sign in the inverted crystal.", "A powder's d is Kurtz and Perry's root mean square over orientations, which ignores phase matching. The largest d is a size, without its sign.", "The remaining notes are on the crystal's structure and ground state.", "The gap in r²SCAN is typically 20 to 30% too narrow, by our tests."], "caution": "The crystal's structure or ground state is in some doubt; see the notes after the results.", "structure": {"cell": {"a": 3.079, "c": 15.106}, "sites": [["Si", "2a", 0, 0, 0], ["Si", "2b", "1/3", "2/3", 0.1668], ["Si", "2b", "1/3", "2/3", 0.8333], ["C", "2a", 0, 0, 0.3746], ["C", "2b", "1/3", "2/3", 0.0418], ["C", "2b", "1/3", "2/3", 0.7083]], "relaxed_in": "r²SCAN", "starting_structure": "a measured one from the Crystallography Open Database"}, "values": {"powder_d_pm_per_V": 6.06, "largest_d_with_pump_and_harmonic_polarised_alike_pm_per_V": 10.5, "light_polarised_for_that_d": "along c", "d_pm_per_V": {"d33": -10.5, "d31": 5.76}, "refractive_indices_for_light_polarised": {"across c": 2.557, "along c": 2.597}, "miller_ratio_pm_per_V": 0.034}, "measured": ["Measured: refractive index 2.65 (6-layer polytype, at 589.3 nm, in the basal plane).", "Measured: refractive index 2.68 (6H, at 620 nm, along c, 293 K).", "Measured: refractive index 2.647 (6H, at 589 nm, in the basal plane).", "Measured: refractive index 2.648 (6H, at 589.5 nm, in the basal plane, 300 K).", "Measured: refractive index 2.6911 (6H, at 589 nm, along c, prism)."], "ground_state": {"method": "r²SCAN", "program": "dft", "energy_above_hull_meV_per_atom": 0, "magnetic_order": "none"}, "notes_on_the_results": {"notes": ["Miller's ratio is the powder's d over the cube of the mean linear susceptibility. The run bounds its own numerical error at 0.38 pm/V in an entry of d.", "The remaining notes are on the crystal's structure and ground state.", "One structure of this formula that might lie lower, SiC (a second form in space group R3m, with 98 atoms in its primitive cell), went uncalculated, so the energy above the hull may be too low."]}, "run_times": {"this_property": ["r²SCAN DFPT Raman tensors and χ⁽²⁾ with their ground state (12 atoms, 25 k-points, 1,024-point k-mesh for the field's response in a reduced basis): 4.4 min on 16 vCPUs (AMD EPYC)."]}}